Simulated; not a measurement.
{"formula": "RbSb2", "space_group": "C2/m", "property": "point defect", "of": {"defect": "C on Sb's site", "site": ["Sb", "4i", 0.0968, 0, 0.6093]}, "method": {"name": "r²SCAN+rVV10 supercell at one k-point, searched from several starting structures in PBEsol, corrected for its size, and set against HSE06's band edges", "program": "VASP 6.6.1, with our DFT code for the band edges and the permittivity, and pydefect 0.10.1 for the correction", "known_error": "Twenty-four acceptors' levels were 0.26 eV from measured ones on average, and mostly too deep; formation energies were 0.5 eV off for Schottky and Frenkel pairs, nearly all in halides, and a like calculation of neutral oxygen vacancies was 0.8 eV off."}, "notes": ["The remaining notes are on the crystal's structure and ground state.", "Without spin–orbit coupling, a narrow gap in r²SCAN+rVV10 of a compound of Sb, Te, Hg or Tl can be too wide as well as too narrow."], "caution": "Some of these results are doubtful; see the notes after them.", "values": {"host_band_gap_eV": 0.88, "stable_charges": [1, 0, -1], "transition_levels": [{"charges": "+1/0", "above_valence_band_eV": 0.09, "below_conduction_band_eV": 0.8}, {"charges": "0/-1", "above_valence_band_eV": 0.54, "below_conduction_band_eV": 0.34}], "formation_energy_with_fermi_level_at_valence_band_top_eV": {"+1": 3.44, "0": 3.53, "-1": 4.07}, "formation_energy_with_fermi_level_in_mid_gap_eV": 3.53, "growth_for_these_energies": {"favours_the_defect": "most", "chemical_potentials_from_elements_at_0_K_eV": {"C": 0.0, "Sb": -0.06}, "in_equilibrium_with": ["elemental C", "solid RbSb from the Materials Project"]}, "unpaired_electrons": {"+1": 0, "0": 1, "-1": 0}, "capture_of_a_carrier": {"charge_before": -1, "captures": "hole", "zero_phonon_line_eV": 0.54, "relaxation_energy_eV": 0.32, "mean_phonon_energy_meV": 14, "huang_rhys_factor": 22.0, "classical_barrier_to_nonradiative_capture_eV": 0.04, "emission_peak_if_radiative_eV": null, "emission_width_at_300_K_eV": null}}, "structure": {"cell": {"a": 13.911, "b": 4.166, "c": 8.592, "beta": 105.25}, "sites": [["Rb", "4i", 0.1637, 0, 0.1993], ["Sb", "4i", 0.0968, 0, 0.6093], ["Sb", "4i", 0.4331, 0, 0.1847]], "relaxed_in": "r²SCAN+rVV10", "starting_structure": "a calculated one from the Materials Project"}, "ground_state": {"method": "r²SCAN+rVV10", "program": "our DFT code", "energy_above_hull_meV_per_atom": 0, "magnetic_order": "none"}, "notes_on_the_results": {"notes": ["Charges from +1 to −1 were calculated, in a supercell of 48 atoms whose images lie 12.0 Å apart. There, at one mean-value k-point, away from Γ, VASP relaxed ten defect structures with PBEsol, and then, with r²SCAN+rVV10, the best at each charge that the defect held. A relaxation stops, often at its first step in the second functional, once it is predicted to gain under 4 meV more in the first or 8 meV in the second, and that gain is counted. One that runs out of steps may have up to 50 meV left. The size correction (after Kumagai and Oba) uses a static permittivity of 7.3 to 12.7 by axis. Of two sites it is on the one that is lowest at a charge of −1, by 0.51 eV in PBEsol. Its other charges were started only there, and on another site its levels may differ.", "Aligned by the mean electrostatic potential, HSE06's valence-band top lies 0.16 eV below r²SCAN+rVV10's, and its conduction-band bottom 0.13 eV above r²SCAN+rVV10's, whose gap is 0.59 eV with the supercell's settings. These values leave out spin–orbit coupling, which narrows the ground state's gap by 0.05 eV. Unless it is said below, a deep level stays put while those edges move, so its depth changes by that edge's shift.", "At a charge of −1, it has 3 Sb at 2.24 to 2.29 Å, where Sb had 3 Sb at 2.84 Å, and one Rb atom has moved 0.8 Å towards the defect's site. At a charge of 0, with one unpaired electron and 60% of the atoms' spin on one C, it has 3 Sb at 2.16 Å, where Sb had 3 Sb at 2.84 Å, and lies 0.9 Å off the site. At a charge of +1, it has 3 Sb at 2.14 to 2.16 Å, where Sb had 3 Sb at 2.84 Å, and lies 0.9 Å off the site.", "At a charge of −1 the defect can capture a hole from the valence-band top, which frees 0.54 eV. The atoms then move, by 9.8 amu^½ Å in mass-weighted distance, and give 0.32 eV to phonons, so the emission peaks at 0.22 eV. Of that relaxation, 0.04 eV is the correction for the cell's size, mostly for the ions' polarisation beyond it. The motion and its forces are only those within the cell. By the forces that set off that motion, the phonons' mean energy is 14 meV, and so the Huang–Rhys factor is 22. That makes the band 0.16 eV wide at half its height in the cold, and 0.31 eV at 300 K. The two states' parabolas cross 0.04 eV up, which is the classical barrier to capture without light. Any error in HSE06's gap passes into these energies. Stiff modes rule the phonons' mean energy, so the Huang–Rhys factor is a lower bound. By these energies so much of what the capture frees goes to phonons that it would hardly give light, so its peak and width are only for information. In our tests in GaN, this method's emission peaks were 0.15 to 0.9 eV too low.", "The level (+1/0) lies inside r²SCAN's own valence band, and would leave the gap if it moved with that edge to HSE06's. The level (+1/0) lies so near the valence-band top that the charge +1 may not be stable. Only the nearest neighbours are listed, so longer bonds may be left out."]}, "run_times": {"this_property": ["Our DFT code, r²SCAN single point, 2 runs (6 atoms): 6 s (36 k-points) and 29 s (200 k-points) on 4 vCPUs.", "Our DFT code, r²SCAN single point with band energies (6 atoms, 120 k-points, bands at 168 k-points): 10 s on 16 vCPUs (AMD EPYC).", "Our DFT code, r²SCAN single point with band energies (6 atoms, 120 k-points, bands at 35 k-points): 13 s on 4 vCPUs (AMD EPYC).", "Our DFT code, HSE06 single point with band energies (6 atoms, 80 k-points, bands at 4 k-points): 2.6 min on 16 vCPUs (AMD EPYC).", "Our DFT code, r²SCAN single point with band energies (6 atoms, 96 k-points, bands at 4 k-points): 10 s on 4 vCPUs (AMD EPYC).", "Our DFT code, r²SCAN DFPT Γ-point phonons, permittivity and Born charges with their ground state (6 atoms, 120 k-points, 605-point k-mesh for the density and further k-points of its own for the field's response): 52 s on 16 vCPUs (AMD EPYC).", "pydefect, finite-size charge corrections, 10 runs: 2 s each on 4 vCPUs, summing to 20 s.", "Its runs, timed or not, include those on the perfect crystal, and any on an element, but not those behind its hull of competing phases."]}}